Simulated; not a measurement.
{"formula": "K2PdAs2Se6", "space_group": "P-3", "property": "spin–orbit splittings at the band edges", "method": {"name": "r²SCAN with spin–orbit coupling", "program": "dft", "known_error": "In our tests on 11 semiconductors with no atom heavier than tellurium, r²SCAN's split-off energies were typically 5% under the measured ones (in Carrier and Wei, arXiv:cond-mat/0403409), while its gaps are usually too narrow, and its spin splittings have had only one test against measurement (Sakano et al., arXiv:1205.3005)."}, "notes": ["The bands, and so the gap, were made self-consistent with spin–orbit coupling, with no atom moved.", "The crystal has an inversion, which with time reversal keeps every level twofold, so no band's spins are split.", "Coordinates of k are in the reciprocal axes of the conventional cell."], "caution": "The crystal's structure or ground state is in some doubt; see the notes after the results.", "values": {"r²SCAN_gap_without_the_coupling_eV": 0.41, "r²SCAN_gap_with_the_coupling_eV": 0.41, "valence_top_at": "near k = (0.11, 0.07, 0.5)", "conduction_bottom_at": "L", "valence_spin_splitting_meV": 0, "valence_spin_splitting_coefficient_α_eV_Å": 0, "conduction_spin_splitting_meV": 0, "conduction_spin_splitting_coefficient_α_eV_Å": 0}, "structure": {"cell": {"a": 6.824, "c": 7.288}, "sites": [["K", "2d", "1/3", "2/3", 0.4109], ["Pd", "1a", 0, 0, 0], ["As", "2d", "1/3", "2/3", 0.9574], ["Se", "6g", 0.0988, 0.3269, 0.7857]], "relaxed_in": "r²SCAN+rVV10", "starting_structure": "a calculated one, made by putting other elements into a structure from the Materials Project or the Crystallography Open Database and relaxing it with the learned potential PET-OMat"}, "ground_state": {"method": "r²SCAN+rVV10", "program": "dft", "energy_above_hull_meV_per_atom": 23, "magnetic_order": "none"}, "notes_on_the_results": {"notes": ["Without the coupling, neither edge is a threefold level that lies clear of the other bands, so no split-off energy is given.", "The remaining notes are on the crystal's structure and ground state.", "In r²SCAN+rVV10, a gap as narrow as this crystal's is often half the real one, or less."]}, "run_times": {"this_property": ["r²SCAN single point, 2 runs (11 atoms): 16 s (4×4×4 k-mesh) and 27 s (150 k-points) on 4 vCPUs (Intel Xeon).", "r²SCAN single point with band energies, 2 runs (11 atoms, 96 k-points): 14 s (bands at 52 k-points) and 19 s (bands at 106 k-points) on 16 vCPUs (Intel Xeon).", "r²SCAN+SOC single point with band energies (11 atoms, 4×4×4 k-mesh, with a search for the band edges over many further k-points): 17 s on 16 vCPUs (Intel Xeon).", "Together these used 16 vCPU-minutes."]}}